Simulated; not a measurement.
{"formula": "SrNi2AsP", "space_group": "I4mm", "property": "Bader charges", "method": {"name": "r²SCAN, with Bader's analysis of the density", "program": "our DFT code", "known_error": "In our tests on over 100 crystals, our DFT code's and VASP's mean charges of an element differed by 0.01 e in the median, and by about 0.3 e at most, in perchlorates, where our DFT code's match a calculation with all the electrons."}, "notes": ["A Bader charge is not an oxidation state: in a salt it's usually smaller, and in an alloy it also counts how the atoms share the space.", "Our own script averages the atoms' charges, and gives any maximum of the density on a bond between two like atoms of a non-metal or metalloid to those atoms.", "Electrons between the atoms, as in an electride, count as an atom's unless the density has a maximum there."], "structure": {"cell": {"a": 3.969, "c": 11.128}, "sites": [["Sr", "2a", 0, 0, 0], ["Ni", "4b", 0, 0.5, 0.241], ["As", "2a", 0, 0, 0.3531], ["P", "2a", 0, 0, 0.6506]], "relaxed_in": "r²SCAN", "starting_structure": "a calculated one from the Open Quantum Materials Database"}, "values": {"mean_charges_e": {"Sr": 1.42, "Ni": 0.05, "As": -0.72, "P": -0.79}, "mean_basin_volumes_Å3": {"Sr": 18.2, "Ni": 12.8, "As": 23.0, "P": 20.8}}, "ground_state": {"method": "r²SCAN", "program": "our DFT code", "energy_above_hull_meV_per_atom": 62, "magnetic_order": "none"}, "run_times": {"this_property": ["Our DFT code, r²SCAN single point with Bader charges (5 atoms, 972 k-points): 21 s on 4 vCPUs (AMD EPYC)."]}}